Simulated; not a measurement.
{"formula": "Sr2CoNbO6", "space_group": "Fm-3m", "property": "relaxed structure and formation energy", "method": {"name": "r²SCAN+U (U = 2.3 eV on Co)", "program": "dft", "known_error": "On oxides and halides with a U in our tests, it missed measured formation enthalpies by 0.03 eV per atom and volumes by 1% on average. Its competing phases and elements may have used any of our builds. Put on one zero, their energies agreed within 0.13 meV per atom in nine of ten, but about one magnetic run in fifty ended in another state."}, "notes": ["The hull is built from a list of measured and predicted phases of these elements, in the same method. Most of those were relaxed by a learned potential and then loosely by DFT, which in a few left the potential's cell as it was.", "The energies of the metals with a U, and of O₂, F₂ and Cl₂, each have a shift that is fitted to measured formation enthalpies.", "The formation energy is relative to fcc Sr (ferromagnetic in r²SCAN, unlike the real metal; the moments lower that metal by about 8 meV per Sr atom), Co's fitted energy, bcc Nb and O₂'s fitted energy.", "In a compound of low-spin Fe, Co or Ni without moments, the gap in r²SCAN+U can be too wide as well as too narrow."], "structure": {"cell": {"a": 7.771}, "sites": [["Sr", "8c", 0.25, 0.25, 0.25], ["Co", "4a", 0, 0, 0], ["Nb", "4b", 0.5, 0.5, 0.5], ["O", "24e", 0.2462, 0, 0]], "relaxed_in": "r²SCAN+U (U = 2.3 eV on Co)", "before_relaxation": {"source": "a calculated one from the Materials Project", "space_group": "P1", "cell": {"a": 5.617, "b": 5.641, "c": 18.656, "alpha": 98.06, "beta": 90.48, "gamma": 119.63}, "sites": [["Sr", "1a", 0, 0, 0], ["Sr", "1a", 0.1097, 0.244, 0.3739], ["Sr", "1a", 0.2517, 0.5066, 0.7471], ["Sr", "1a", 0.3671, 0.749, 0.1269], ["Sr", "1a", 0.4886, 0.9964, 0.4952], ["Sr", "1a", 0.6267, 0.2519, 0.8722], ["Sr", "1a", 0.737, 0.498, 0.2501], ["Sr", "1a", 0.8745, 0.7578, 0.6211], ["Co", "1a", 0.1828, 0.3787, 0.5592], ["Co", "1a", 0.4244, 0.8698, 0.3113], ["Co", "1a", 0.6846, 0.3744, 0.0625], ["Co", "1a", 0.9376, 0.8803, 0.8105], ["Nb", "1a", 0.0513, 0.1246, 0.1894], ["Nb", "1a", 0.3144, 0.6232, 0.9368], ["Nb", "1a", 0.5668, 0.1398, 0.6835], ["Nb", "1a", 0.7963, 0.6148, 0.4338], ["O", "1a", 0.0202, 0.4872, 0.004], ["O", "1a", 0.1126, 0.7454, 0.3718], ["O", "1a", 0.1171, 0.7302, 0.8739], ["O", "1a", 0.1176, 0.227, 0.8753], ["O", "1a", 0.2418, 0.5041, 0.2517], ["O", "1a", 0.2442, 0.9941, 0.2492], ["O", "1a", 0.2656, 0.0293, 0.7472], ["O", "1a", 0.3449, 0.2539, 0.1226], ["O", "1a", 0.3801, 0.2807, 0.6214], ["O", "1a", 0.3937, 0.7857, 0.6188], ["O", "1a", 0.4701, 0.4731, 0.4947], ["O", "1a", 0.5099, 0.9816, 0.0008], ["O", "1a", 0.5179, 0.4755, 0.9943], ["O", "1a", 0.6051, 0.7439, 0.3725], ["O", "1a", 0.6058, 0.2331, 0.3712], ["O", "1a", 0.6149, 0.7321, 0.8713], ["O", "1a", 0.7333, 0.9928, 0.2527], ["O", "1a", 0.7598, 0.0339, 0.7491], ["O", "1a", 0.7654, 0.538, 0.7449], ["O", "1a", 0.8458, 0.2618, 0.1309], ["O", "1a", 0.8564, 0.7622, 0.1239], ["O", "1a", 0.8985, 0.2858, 0.6235], ["O", "1a", 0.9727, 0.9702, 0.4999], ["O", "1a", 0.9849, 0.4783, 0.4963]]}}, "values": {"formation_energy_eV_per_atom": -2.802, "energy_above_hull_meV_per_atom": 0, "band_gap_eV": 2.46, "gap_is_direct": true, "least_direct_gap_eV": 2.46, "density_g_per_cm3": 5.99, "volume_Å3_per_atom": 11.73, "magnetic_order": "none", "dimensions_of_bonding": 3, "is_polar": false, "nearest_neighbours_Å": {"Co–O": 1.91, "Nb–O": 1.97, "Sr–O": 2.75}, "neighbours": {"Sr": "12 O at 2.75 Å [SrO₁₂ cuboctahedron]", "Co": "6 O at 1.91 Å [CoO₆ octahedron]", "Nb": "6 O at 1.97 Å [NbO₆ octahedron]", "O": "1 Co at 1.91 Å, 1 Nb at 1.97 Å (Co–O–Nb 180°) and 4 Sr at 2.75 Å"}, "shortest_distances_of_other_pairs_Å": {"Sr–Co": 3.36, "Sr–Nb": 3.36, "Sr–Sr": 3.89, "Co–Nb": 3.89}, "lowest_mixture_of_other_formulas": [{"formula": "Sr5Nb4O15", "space_group": "P-3c1", "share_of_atoms": 0.533, "formation_energy_eV_per_atom": -3.308, "structure_is_from": "the Materials Project"}, {"formula": "SrCo2O4", "space_group": "Pmmn", "share_of_atoms": 0.311, "formation_energy_eV_per_atom": -1.83, "structure_is_by_analogy": true}, {"formula": "Sr4CoNbO8", "space_group": "Cmmm", "share_of_atoms": 0.156, "formation_energy_eV_per_atom": -2.9, "structure_is_from": "the Materials Project"}], "energy_above_that_mixture_meV_per_atom": -18}, "notes_on_the_results": {"notes": ["DFT reaches this structure both by itself and after a learned potential has taken the relaxation's first steps. No distortion of lower symmetry was looked for, except any that an order of spins or orbitals brings, so the crystal may be unstable against one.", "The crystal's relaxation began in space group P1 with 40 atoms in the primitive cell, and ended within 0.03 Å of the higher symmetry of space group Fm-3m.", "Through its 12 O, Sr shares faces with 6 Sr, 4 Co and 4 Nb, and corners with 12 Sr. Through its 6 O, Co shares faces with 8 Sr, and corners with 6 Nb. Through its 6 O, Nb shares faces with 8 Sr, and corners with 6 Co.", "No other structure of this formula was found to lie lower.", "This is the lowest state found from six collinear starts. With the two compared states relaxed and with the full k-points, this state lies 233 meV per Co below parallel spins. Of the final runs with clear moments, the lowest is antiferromagnetic, with moments of up to 3.0 μB, and lies 197 meV per Co above the ground state.", "Occupations of the d shells' natural orbitals, out of 1 for each spin, with U = 2.3 eV on Co: Co, 0.99 × 3, 0.32 × 2 in both spins.", "A run that starts from free atoms' orbitals, with high parallel spins, ends instead in another insulating state with moments of 3.0 μB. That lies 54 meV per atom above the lowest state that a search of the orbitals finds, with both on a starting guess that a learned potential had relaxed and DFT hadn't.", "The band gap is direct, at X. The conduction bands are as low at Γ, to within 0.01 eV."]}, "run_times": {"relaxation_and_ground_state": ["The learned potential PET-OMat, first guess at the structure, which DFT may not use (40 atoms): 9 s on 4 vCPUs (Intel Xeon).", "r²SCAN+U single point, 38 runs: from 6 s (40 atoms, 24 k-points, light settings) to 6.0 min (80 atoms, 30 k-points, spin-polarised, light settings) on 16 vCPUs, summing to 55 min.", "r²SCAN+U search for the lowest filling of the orbitals, 4 runs (40 atoms, 9 k-points, spin-polarised, light settings): 5.2 to 29 min each on 16 vCPUs, summing to 60 min.", "r²SCAN+U relaxation, 15 runs: from 66 s (40 atoms, 24 k-points, spin-polarised, 10 steps) to 30 min (40 atoms, 30 k-points, spin-polarised, 21 steps) on 16 vCPUs, summing to 1.8 h.", "r²SCAN+U single point, with its SCF unconverged (40 atoms, 84 k-points, spin-polarised): 6.8 min on 16 vCPUs (AMD EPYC).", "r²SCAN+U single point (40 atoms, 84 k-points, spin-polarised): 8.9 min on 32 vCPUs (Intel Xeon).", "r²SCAN+U single point with band energies, 2 runs (10 atoms, 7×7×7 k-mesh): 8 s (bands at 28 k-points) and 10 s (bands at 261 k-points) on 16 vCPUs (Intel Xeon).", "Together these used 67 vCPU-hours."]}}